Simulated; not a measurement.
{"formula": "Sr4Zn2AlSi5", "space_group": "P-6m2", "property": "relaxed structure and formation energy", "method": {"name": "r²SCAN", "program": "dft", "known_error": "On alloys and other crystals with few anions or none in our tests, it missed measured formation enthalpies by 0.05 eV per atom and volumes by 1.5% on average. Its competing phases and elements may have used one too. Put on one zero, their energies agreed within 0.13 meV per atom in nine of ten, but about one magnetic run in fifty ended in another state."}, "notes": ["A learned potential took the relaxation's first steps, and DFT finished it. No distortion of lower symmetry was looked for, except any that an order of spins or orbitals brings, so the crystal may be unstable against one.", "The hull is built from a list of measured and predicted phases of these elements, in the same method. Most of those were relaxed by a learned potential and then loosely by DFT, which in a few left the potential's cell as it was.", "The states at the Fermi level are averaged over about 0.1 eV.", "A label such as Sr1 counts that element's sites, in the structure's order.", "The formation energy is relative to fcc Sr (ferromagnetic in r²SCAN, unlike the real metal; the moments lower that metal by about 8 meV per Sr atom), hcp Zn, fcc Al and diamond Si.", "Our list of phases has no other structure of this formula, so none was compared."], "structure": {"cell": {"a": 4.219, "c": 18.664}, "sites": [["Sr", "2g", 0, 0, 0.1329], ["Sr", "2g", 0, 0, 0.3754], ["Zn", "2h", "1/3", "2/3", 0.2539], ["Al", "1e", "2/3", "1/3", 0], ["Si", "1c", "1/3", "2/3", 0], ["Si", "1d", "1/3", "2/3", 0.5], ["Si", "1f", "2/3", "1/3", 0.5], ["Si", "2i", "2/3", "1/3", 0.2526]], "relaxed_in": "r²SCAN", "before_relaxation": {"source": "a calculated one, made by putting other elements into a structure from the Materials Project or the Crystallography Open Database and relaxing it with the learned potential PET-OMat", "space_group": "P-6m2", "cell": {"a": 4.254, "c": 18.464}, "sites": [["Sr", "2g", 0, 0, 0.133], ["Sr", "2g", 0, 0, 0.3762], ["Zn", "2h", "1/3", "2/3", 0.2544], ["Al", "1e", "2/3", "1/3", 0], ["Si", "1c", "1/3", "2/3", 0], ["Si", "1d", "1/3", "2/3", 0.5], ["Si", "1f", "2/3", "1/3", 0.5], ["Si", "2i", "2/3", "1/3", 0.2519]]}}, "values": {"formation_energy_eV_per_atom": -0.464, "energy_above_hull_meV_per_atom": 41, "cohesive_energy_eV_per_atom": 3.55, "band_gap_eV": 0.0, "states_at_fermi_level_per_eV_per_atom": 0.35, "unenhanced_sommerfeld_coefficient_mJ_per_K2_per_mol_of_atoms": 0.84, "density_g_per_cm3": 3.74, "volume_Å3_per_atom": 23.98, "magnetic_order": "none", "dimensions_of_bonding": 3, "is_polar": false, "nearest_neighbours_Å": {"Al–Si": 2.44, "Si–Si": 2.44, "Zn–Si": 2.44, "Sr–Si": 3.31, "Sr–Zn": 3.32}, "neighbours": {"Sr1": "6 Si (3 at 3.31 and 3 at 3.48 Å), 3 Zn at 3.32 Å and 3 Al at 3.48 Å", "Sr2": "3 Zn at 3.33 Å and 9 Si (3 at 3.35 and 6 at 3.37 Å)", "Zn": "3 Si at 2.44 Å and 6 Sr (3 at 3.32 and 3 at 3.33 Å)", "Al": "3 Si at 2.44 Å and 6 Sr at 3.48 Å", "Si1": "3 Al at 2.44 Å and 6 Sr at 3.48 Å", "Si2 and Si3": "3 Si at 2.44 Å and 6 Sr at 3.37 Å", "Si4": "3 Zn at 2.44 Å and 6 Sr (3 at 3.31 and 3 at 3.35 Å)"}, "lowest_mixture_of_other_formulas": [{"formula": "Sr3Zn2Si4", "space_group": "C2/m", "share_of_atoms": 0.75, "formation_energy_eV_per_atom": -0.518, "structure_is_from": "Alexandria"}, {"formula": "SrAlSi", "space_group": "P-6m2", "share_of_atoms": 0.25, "formation_energy_eV_per_atom": -0.466, "structure_is_from": "the Materials Project"}], "energy_above_that_mixture_meV_per_atom": 41}, "notes_on_the_results": {"notes": ["No moments survive from a start with parallel spins."]}, "run_times": {"relaxation_and_ground_state": ["The learned potential PET-MAD, first guess at the structure, which DFT may not use (12 atoms): 14 s on 4 vCPUs (AMD EPYC).", "r²SCAN single point, 4 runs (12 atoms): from 15 s (162 k-points, light settings) to 26 s (162 k-points, spin-polarised, light settings) on 4 vCPUs (AMD EPYC), summing to 86 s.", "r²SCAN relaxation (12 atoms, 162 k-points, 5 steps): 14 s on 16 vCPUs (AMD EPYC).", "r²SCAN single point with band energies (12 atoms, 300 k-points, bands at 96 k-points): 18 s on 16 vCPUs (AMD EPYC).", "Together these used 15 vCPU-minutes."]}}